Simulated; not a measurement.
{"formula": "C8H7KO2Se", "space_group": "P2_1/c", "property": "one free layer's structure and bands, and the energy to peel it off the crystal", "method": {"name": "r²SCAN+rVV10, with HSE06 for the gap that is marked so", "program": "dft", "known_error": "In our tests its exfoliation energies lay within the wide scatter of measurements for three crystals and 35% under the one measurement for a fourth, the gaps of 11 monolayers were on average a fifth narrower than tunnelling spectra give on a substrate (which itself narrows them), and the ionisation energies of three dichalcogenides were within 0.15 eV of the usual values on a substrate, so that with the narrow gaps their affinities came out 0.4 to 0.6 eV too large, while wide-gap BN's ionisation energy was 1.5 eV too small. Those tests were all without HSE06."}, "notes": ["X lies along the layer's a, and Y along its b.", "The layer's values leave out spin–orbit coupling.", "The shortest contact between the crystal's layers is H–H.", "The layer was relaxed with about 14 Å of vacuum between its images, keeping its symmetry, and wasn't tested for distortions or unstable vibrations. Its cell is converged to about 0.3% by its stress, with any steps made between relaxations in fixed cells.", "The space group and the ground state are the bulk crystal's, as are the sizes of the errors in the later notes, though their warnings about the method hold for the layer too.", "The remaining notes are on the crystal's structure and ground state.", "The gap in r²SCAN+rVV10 is typically 20 to 30% too narrow, by our tests."], "caution": "Some of these results are doubtful; see the notes after them.", "structure": {"free_layer": {"layer_group_in_its_standard_setting": "p2_1/b11", "cell": {"a": 6.971, "b": 8.399, "gamma": 90.0}, "columns": ["element", "x", "y", "height_Å"], "atoms": [["K", 0.118, 0.7081, -0.954], ["K", 0.382, 0.2081, -0.954], ["K", 0.618, 0.7919, 0.954], ["K", 0.882, 0.2919, 0.954], ["H", 0.5084, 0.8957, -7.604], ["H", 0.9916, 0.3957, -7.604], ["H", 0.0557, 0.6458, -6.408], ["H", 0.4443, 0.1458, -6.408], ["H", 0.5994, 0.6515, -6.343], ["H", 0.9006, 0.1515, -6.343], ["H", 0.5411, 0.3571, -5.065], ["H", 0.9589, 0.8571, -5.065], ["H", 0.2095, 0.8072, -5.027], ["H", 0.2905, 0.3072, -5.027], ["H", 0.6292, 0.6642, -3.864], ["H", 0.8708, 0.1642, -3.864], ["H", 0.1018, 0.9128, -3.67], ["H", 0.3982, 0.4128, -3.67], ["H", 0.6018, 0.5872, 3.67], ["H", 0.8982, 0.0872, 3.67], ["H", 0.1292, 0.8358, 3.864], ["H", 0.3708, 0.3358, 3.864], ["H", 0.7095, 0.6928, 5.027], ["H", 0.7905, 0.1928, 5.027], ["H", 0.0411, 0.1429, 5.065], ["H", 0.4589, 0.6429, 5.065], ["H", 0.0994, 0.8485, 6.343], ["H", 0.4006, 0.3485, 6.343], ["H", 0.5557, 0.8542, 6.408], ["H", 0.9443, 0.3542, 6.408], ["H", 0.0084, 0.6043, 7.604], ["H", 0.4916, 0.1043, 7.604], ["C", 0.522, 0.8989, -6.524], ["C", 0.978, 0.3989, -6.524], ["C", 0.0139, 0.541, -5.852], ["C", 0.4861, 0.041, -5.852], ["C", 0.5724, 0.7625, -5.823], ["C", 0.9276, 0.2625, -5.823], ["C", 0.5031, 0.0471, -4.463], ["C", 0.9969, 0.5471, -4.463], ["C", 0.5898, 0.769, -4.437], ["C", 0.9102, 0.269, -4.437], ["C", 0.0797, 0.8224, -4.432], ["C", 0.4203, 0.3223, -4.432], ["C", 0.5589, 0.9107, -3.751], ["C", 0.9411, 0.4107, -3.751], ["C", 0.576, 0.9153, -2.257], ["C", 0.924, 0.4153, -2.257], ["C", 0.076, 0.5847, 2.257], ["C", 0.424, 0.0847, 2.257], ["C", 0.0589, 0.5893, 3.751], ["C", 0.4411, 0.0893, 3.751], ["C", 0.5797, 0.6777, 4.432], ["C", 0.9203, 0.1777, 4.432], ["C", 0.0898, 0.731, 4.437], ["C", 0.4102, 0.231, 4.437], ["C", 0.0031, 0.4529, 4.463], ["C", 0.4969, 0.9529, 4.463], ["C", 0.0724, 0.7375, 5.823], ["C", 0.4276, 0.2375, 5.823], ["C", 0.5139, 0.959, 5.852], ["C", 0.9861, 0.459, 5.852], ["C", 0.022, 0.6011, 6.524], ["C", 0.478, 0.1011, 6.524], ["O", 0.0351, 0.679, -3.723], ["O", 0.4649, 0.179, -3.723], ["O", 0.0606, 0.3696, -1.567], ["O", 0.4394, 0.8696, -1.567], ["O", 0.5606, 0.1304, 1.567], ["O", 0.9394, 0.6304, 1.567], ["O", 0.5351, 0.821, 3.723], ["O", 0.9649, 0.321, 3.723], ["Se", 0.6944, 0.4973, -1.548], ["Se", 0.8056, 0.9973, -1.548], ["Se", 0.1944, 0.0027, 1.548], ["Se", 0.3056, 0.5027, 1.548]], "relaxed_in": "r²SCAN+rVV10"}, "bulk_crystal": {"cell": {"a": 15.015, "b": 6.972, "c": 8.417, "beta": 100.48}, "sites": [["K", "4e", 0.0632, 0.1215, 0.313], ["H", "4e", 0.2427, 0.1272, 0.1721], ["H", "4e", 0.2654, 0.654, 0.4137], ["H", "4e", 0.3385, 0.2223, 0.3059], ["H", "4e", 0.3347, 0.5266, 0.7492], ["H", "4e", 0.431, 0.0773, 0.4933], ["H", "4e", 0.4337, 0.6266, 0.4749], ["H", "4e", 0.5154, 0.5097, 0.262], ["C", "4e", 0.1531, 0.5793, 0.1327], ["C", "4e", 0.2544, 0.5628, 0.1693], ["C", "4e", 0.2952, 0.0971, 0.2761], ["C", "4e", 0.3009, 0.0046, 0.55], ["C", "4e", 0.3027, 0.6061, 0.3221], ["C", "4e", 0.3948, 0.0236, 0.584], ["C", "4e", 0.3967, 0.5887, 0.3562], ["C", "4e", 0.4423, 0.5244, 0.2369], ["O", "4e", 0.1065, 0.0584, 0.6611], ["O", "4e", 0.2489, 0.0514, 0.4055], ["Se", "4e", 0.1055, 0.6902, 0.5367]], "relaxed_in": "r²SCAN+rVV10", "starting_structure": "a measured one from the Crystallography Open Database"}}, "values": {"exfoliation_energy_meV_per_Å2": 12.3, "exfoliation_energy_meV_per_atom": 10, "layer_band_gap_eV": 3.05, "layer_gap_is_direct": null, "layer_least_direct_gap_eV": 3.07, "layer_least_direct_gap_at": "Γ", "layer_band_gap_hse06_eV": 3.9, "layer_ionisation_energy_eV": 4.32, "layer_electron_affinity_eV": 1.27, "layer_magnetic_order": "none", "layer_thickness_between_outermost_nuclei_Å": 15.21, "layer_strain_when_freed_percent": {"least": -0.2, "greatest": 0.0}, "layer_spacing_in_the_crystal_Å": 14.76, "shortest_contact_between_layers_Å": 2.28}, "ground_state": {"method": "r²SCAN+rVV10", "program": "dft", "energy_above_hull_meV_per_atom": 214, "magnetic_order": "none"}, "notes_on_the_results": {"notes": ["The layer's gap comes out indirect, with its valence top at Γ and its conduction bottom at X, but by under 0.1 eV, too little for the method to settle.", "In HSE06, by the DFT code, at the same positions and without spin–orbit coupling, the layer's gap is 3.90 eV, direct or nearly so. The crystal's gap in HSE06 is 3.88 eV."]}, "run_times": {"this_property": ["r²SCAN+rVV10 single point, 8 runs (76 atoms): from 14 s (24 k-points) to 26 s (12 k-points, cell with vacuum) on 16 vCPUs (AMD EPYC), summing to 2.5 min.", "r²SCAN+rVV10 relaxation in a fixed cell, 5 runs (76 atoms): from 42 s (24 k-points, 9 steps) to 64 s (12 k-points, cell with vacuum, 11 steps) on 16 vCPUs (AMD EPYC), summing to 4.0 min.", "r²SCAN+rVV10 single point with band energies, 2 runs (76 atoms, 12 k-points, cell with vacuum): 57 s (bands at 39 k-points) and 62 s (bands at 26 k-points) on 16 vCPUs (AMD EPYC).", "HSE06 single point with band energies, 2 runs (76 atoms): 35 s (9 k-points, bands at 4 k-points) and 77 s (4 k-points, bands at 2 k-points, cell with vacuum) on 32 vCPUs (AMD EPYC).", "Together these used 3.3 vCPU-hours."]}}